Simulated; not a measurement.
{"formula": "Li2CaHfSe4", "space_group": "P2/m", "property": "spin–orbit splittings at the band edges", "method": {"name": "r²SCAN with spin–orbit coupling", "program": "dft", "known_error": "In our tests on 11 semiconductors with no atom heavier than tellurium, r²SCAN's split-off energies were typically 5% under the measured ones (in Carrier and Wei, arXiv:cond-mat/0403409), while its gaps are usually too narrow, and its spin splittings have had only one test against measurement (Sakano et al., arXiv:1205.3005)."}, "notes": ["The bands, and so the gap, were made self-consistent with spin–orbit coupling, with no atom moved.", "The crystal has an inversion, which with time reversal keeps every level twofold, so no band's spins are split.", "The remaining notes are on the crystal's structure and ground state.", "The gap in r²SCAN is typically 20 to 30% too narrow, by our tests.", "With spin–orbit coupling a gap in r²SCAN is usually too narrow, so it needn't be nearer the real one than the gap without."], "structure": {"cell": {"a": 6.796, "b": 3.943, "c": 6.952, "beta": 109.02}, "sites": [["Li", "1a", 0, 0, 0], ["Li", "1f", 0, 0.5, 0.5], ["Ca", "1e", 0.5, 0.5, 0], ["Hf", "1g", 0.5, 0, 0.5], ["Se", "2m", 0.2517, 0, 0.7267], ["Se", "2n", 0.257, 0.5, 0.2712]], "relaxed_in": "r²SCAN", "starting_structure": "a calculated one from the Alexandria database"}, "values": {"r²SCAN_gap_without_the_coupling_eV": 1.12, "r²SCAN_gap_with_the_coupling_eV": 1.02, "valence_top_at": "Γ", "conduction_bottom_at": "Γ", "valence_split_off_energy_eV": 0.42, "valence_spin_splitting_meV": 0, "valence_spin_splitting_coefficient_α_eV_Å": 0, "conduction_spin_splitting_meV": 0, "conduction_spin_splitting_coefficient_α_eV_Å": 0}, "ground_state": {"method": "r²SCAN", "program": "dft", "energy_above_hull_meV_per_atom": 49, "magnetic_order": "none"}, "notes_on_the_results": {"notes": ["Without the coupling, the valence edge at Γ has three levels within 168 meV. With it, the second pair of levels there lies 101 meV lower than the first, and the third 486 meV lower. That fits one threefold level which the crystal field has split, with a split-off energy of 418 meV, though the levels' orbitals weren't examined.", "Without the coupling, the conduction edge isn't a threefold level that lies clear of the other bands, so it gets no split-off energy."]}, "run_times": {"this_property": ["r²SCAN+SOC single point with band energies (8 atoms, 54 k-points, with a search for the band edges over many further k-points): 18 s on 16 vCPUs (Intel Xeon)."]}}